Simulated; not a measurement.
{"formula": "Cs3Np3ZrSe8", "space_group": "R-3m", "property": "effective masses", "method": {"name": "r²SCAN+rVV10 without spin–orbit coupling or phonons, as the bare bands' conductivity masses, averaged over each edge's carriers at 300 K", "program": "The DFT code and BoltzTraP2 26.3.1", "known_error": "We have no test on magnets or on f bands, whose masses depend strongly on the functional."}, "notes": ["A carrier's mass is the harmonic mean over directions.", "The distance to the next band is the least at one k-point, among the states within 0.1 eV of the edge.", "A density-of-states mass is that of one band with both spins which would hold as many carriers.", "Spin–orbit coupling splits a degenerate valence top, and can make the holes' density-of-states mass lighter.", "The moments are held in their order, which a real crystal may have lost at 300 K. Another order, even of nearly the same energy, can halve or double a heavy mass.", "In reality an actinide's 5f bands are much changed by spin–orbit coupling and by correlation, which are left out, so the figures for any edge that is made of them are only a rough guide.", "The remaining notes are on the crystal's structure and ground state.", "A partly filled 5f shell has several states in r²SCAN, and a calculation can end in one that is up to 0.1 eV per atom above the lowest, with another gap and another ranking of the magnetic orders.", "The ground state's moments on neptunium are the spins alone, without the orbital moments that spin–orbit coupling brings. The real moments on neptunium, and their order, may be quite different, or they may vanish.", "r²SCAN puts the filled 5f levels of neptunium too high and the empty ones too low, so the real gap may be much wider than r²SCAN's.", "The ground state's two gaps alone don't show whether spin–orbit coupling has inverted the bands.", "With spin–orbit coupling a gap in r²SCAN+rVV10 is usually too narrow, unless the bands are inverted, so it needn't be nearer the real one than the gap without.", "r²SCAN+rVV10 can choose the wrong magnetic order, or give one to a crystal that really has none."], "caution": "Some of these results are doubtful; see the notes after them.", "values": {"electron_mass_mₑ": 0.49, "electron_masses_by_direction_mₑ": {"in the ab plane": 0.39, "along c": 1.1}, "electron_density_of_states_mass_mₑ": 0.31, "effective_density_of_conduction_states_at_300_K_per_cm3": 4.2e+18, "conduction_bottom_at": "Γ", "distance_to_the_next_conduction_band_of_its_spin_eV": 0.23, "distance_to_the_conduction_bottom_of_the_other_spin_eV": 0.3, "hole_mass_mₑ": 1.1, "hole_masses_by_direction_mₑ": {"in the ab plane": 0.78, "along c": 30}, "hole_density_of_states_mass_mₑ": 1.7, "effective_density_of_valence_states_at_300_K_per_cm3": 5.6e+19, "valence_top_at": "Γ", "distance_to_the_next_valence_band_of_its_spin_eV": 0.0, "distance_to_the_valence_top_of_the_other_spin_eV": 1.57}, "structure": {"cell": {"a": 8.422, "c": 25.349}, "sites": [["Cs", "9d", 0.5, 0, 0.5], ["Np", "9e", 0.5, 0, 0], ["Zr", "3a", 0, 0, 0], ["Se", "6c", 0, 0, 0.2698], ["Se", "18h", 0.156, 0.844, 0.0604]], "relaxed_in": "r²SCAN+rVV10", "starting_structure": "a calculated one from the Alexandria database"}, "ground_state": {"method": "r²SCAN+rVV10", "program": "dft", "energy_above_hull_meV_per_atom": null, "magnetic_order": "ferromagnetic", "kind_of_order_is_decided_in_this_method": false}, "notes_on_the_results": {"notes": ["Spin–orbit coupling, which is left out, takes much of r²SCAN+rVV10's gap, so the real masses may be far from these, and even several times lighter.", "Two bands of one spin meet at the valence top, to within 5 meV.", "The gap of these bands, 0.36 eV, is well under HSE06's, 1.26, so their edges may be other states than the real ones, or have other shapes.", "The remaining notes are on the crystal's structure and ground state.", "The magnetic order is undecided, since the lowest states are too close to rank with confidence.", "The gap depends on the order: in r²SCAN+rVV10 and on the same k-points, another state, with opposed spins and no net moment, has a gap that is 0.09 eV wider.", "A run with spin–orbit coupling can settle in several states, so it was started both afresh and from the saved density of a run without the coupling. The start from the density gives the values with the coupling, since it ended 41 meV per Np atom below the fresh start, which had no gap, or one under 0.05 eV. These starts can't rule out a still lower state. Each run that read the density was on the DFT code, and its time includes a repeat of the run that saved it."]}, "run_times": {"this_property": ["r²SCAN+rVV10 single point with band energies, 6 runs (15 atoms, 98 k-points, spin-polarised): from 2.9 min (bands at 17 k-points) to 8.0 min (bands at 173 k-points) on 16 vCPUs, summing to 36 min.", "BoltzTraP2, band interpolation and Boltzmann transport (15 atoms, 10 bands, 322 irreducible k-points): 7 s on 4 vCPUs (AMD EPYC).", "Together these used 9.6 vCPU-hours."]}}